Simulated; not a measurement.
{"material": "amorphous Si₅₉Al₃₃Li₈ oxide", "family": "silicate glasses and oxynitrides", "design": {"base": "Si", "second": "Al", "second_percent": 33, "third": "Li", "third_percent": 8, "fourth": null, "fourth_percent": 0, "nitrogen": 0}, "nominal_atomic_percent": {"Al": 12.15, "Li": 2.95, "O": 63.17, "Si": 21.73}, "method": "The learned potential PET-MAD-S 1.6 cooled 6 melts of about 101 atoms (starting temperature 4200 to 4500 K) at 120 K/ps, with its pressure corrected to DFT's, to 45% of their starting temperature, and then to 300 K in a few ps. r²SCAN+rVV10 then relaxed each glass's atoms and volume at 0 K. Springs kept the hot anions from pairing. So fast a quench leaves more disorder than a real glass has, and the composition may really crystallise or unmix. VASP then calculated the cells in r²SCAN+rVV10 at one k-point, without spin. A cell counts as relaxed if no force is over 0.15 eV/Å. A learned potential proposes how the ions follow a strain or a field, and directions in which it slides are pinned. That can leave one cell's modulus a fifth too high. The moduli are Voigt's averages, an upper bound. Neighbours are counted within 1.32 times the cation's usual distance to its three nearest anions, and their means are over the cations. The mean bond length averages each kind of bond's median. The formation energy is from the elements' crystals and molecules, whose runs had their own cutoff and k-meshes, with no correction. The electrons' responses are plain r²SCAN's. The spectrum is of independent electrons on a finer mesh, with the empty bands raised by HSE06's shift. Tauc's line is fitted where α is 30,000 to 200,000 per cm, and no gap is given where it ends well below the cells' lowest transitions. The index is at 633 nm, from ε∞ in a finite field, with that spectrum's dispersion.", "check_against_measurements": {"summary": "Against measurements on dense films and bulk glasses of oxides and oxynitrides, this method's mean error, and its root-mean-square error in a change, were: density 1% low and 5% (45 cases); Young's modulus 18% low and 21% (29 cases); index 1% high and 3% (34 cases); dielectric constant κ 3% low and 37% (76 cases); Tauc gap 13% low and 23% (31 cases, and 1 with no value). Over amorphous materials of all sorts, they were 1% high and 2% for 50 bond lengths, and 1% high and 13% for 53 coordination numbers. No formation energy or thermal conductivity was compared.", "properties": {"density": {"bar": "met", "least_change_taken_as_resolved": "12%"}, "Young's modulus": {"bar": "missed, with an error in a change of 21% (23% among films), against a bar of 11% and 64% for predicting no change", "least_change_taken_as_resolved": "26%"}, "refractive index": {"bar": "missed, with an error in a change of 4.1% among films, against a bar of 3.5% and 19% for predicting no change", "least_change_taken_as_resolved": "7%"}, "dielectric constant κ": {"bar": "missed, with an error in a change of 37% (45% among films), against a bar of 15% and 90% for predicting no change", "least_change_taken_as_resolved": "57%"}, "Tauc gap": {"bar": "missed, with an error in a change of 23%, against a bar of 9% and 39% for predicting no change", "least_change_taken_as_resolved": "26%"}, "mean bond length": {"bar": "missed, with an error in a change of 2.7% among films, against a bar of 2% and 22% for predicting no change", "least_change_taken_as_resolved": "4%"}, "mean coordination number": {"bar": "missed, with an error in a change of 13% (15% among films), against a bar of 10% and 69% for predicting no change", "least_change_taken_as_resolved": "17%"}}}, "density_g_per_cm3": {"mean": 2.447, "standard_error": 0.07, "cells": 6}, "youngs_modulus_gpa": {"mean": 83.353, "standard_error": 5.275, "cells": 6}, "refractive_index": {"mean": 1.52, "standard_error": 0.02, "cells": 4}, "static_dielectric_constant": {"mean": 5.142, "standard_error": 0.287, "cells": 4}, "tauc_gap_ev": {"mean": 6.645, "standard_error": 0.112, "cells": 4}, "mean_coordination": {"mean": 4.089, "standard_error": 0.033, "cells": 6}, "mean_bond_length_angstrom": {"mean": 1.707, "standard_error": 0.006, "cells": 6}, "formation_energy_ev_per_atom": {"mean": -2.99, "standard_error": 0.007, "cells": 6}, "reuss_lower_bound_on_youngs_modulus_gpa": 77.017, "neighbours": {"Al": {"O": {"number": 4.27, "median_distance_angstrom": 1.77}}, "Li": {"O": {"number": 4.0, "median_distance_angstrom": 2.063}}, "O": {"Al": {"number": 0.823, "median_distance_angstrom": 1.77}, "Li": {"number": 0.188, "median_distance_angstrom": 2.063}, "Si": {"number": 1.375, "median_distance_angstrom": 1.621}}, "Si": {"O": {"number": 4.0, "median_distance_angstrom": 1.621}}}, "spectrum": {"note": "Near and below the gap it includes the defect states that so fast a quench leaves.", "photon_energy_ev": [5.6, 6.1, 6.6, 7.1, 7.6, 8.1, 8.6, 9.1, 9.6], "epsilon_2": [0.0, 0.001, 0.013, 0.063, 0.142, 0.273, 0.463, 0.662, 0.879]}, "notes_on_the_results": {"remarks": ["HSE06's highest filled and lowest empty levels at Γ, which may be a defect's, lie 6.11, 6.30, 6.12, 5.98 eV apart in the cells. It puts the six levels on each side of the gap 1.15 eV further apart, on average, than r²SCAN does.", "Tauc's line is fitted to the cells' mean r²SCAN spectrum of independent electrons, raised by that much, where α is 30,000 to 200,000 cm⁻¹. α first reaches 10,000 cm⁻¹ at 7.05 eV and 100,000 cm⁻¹ at 8.50 eV.", "The cells' own indices are 1.548, 1.459, 1.530, 1.543, and those cells' mean density is 2.417 g/cm³."]}, "run_times": ["melt and quench on the learned potential PET-MAD-S 1.6 (with VASP's single points, to correct its pressure), 6 runs (98 to 103 atoms): 2,687 to 7,075 s each on 4 vCPUs (AMD EPYC, Intel Xeon).", "r²SCAN+rVV10 relaxation in VASP, 6 runs (98 to 103 atoms): 231 to 521 s each on 16 vCPUs (AMD EPYC, Intel Xeon).", "r²SCAN response to a field in VASP, 4 runs (98 to 103 atoms): 579 to 1,379 s each on 16 vCPUs (AMD EPYC, Intel Xeon).", "r²SCAN response to a field in VASP (again, by damped steps, as the Born charges had missed their sum rule), 3 runs (98 to 103 atoms): 840 to 1,505 s each on 16 vCPUs (AMD EPYC, Intel Xeon).", "r²SCAN+rVV10 force constants in VASP, 4 runs (98 to 103 atoms): 366 to 596 s each on 16 vCPUs (AMD EPYC, Intel Xeon).", "r²SCAN+rVV10 elastic constants in VASP, 6 runs (98 to 103 atoms): 586 to 974 s each on 16 vCPUs (AMD EPYC, Intel Xeon).", "HSE06 levels in VASP, 4 runs (98 to 103 atoms): 130 to 184 s each on 16 vCPUs (AMD EPYC, Intel Xeon).", "r²SCAN optical spectrum in VASP, 4 runs (98 to 103 atoms): 322 to 573 s each on 16 vCPUs (AMD EPYC, Intel Xeon)."]}